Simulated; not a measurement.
{"material": "amorphous SiO₂/largely crystalline HfO₂ with an oxide layer of 75% Tb and 25% Sc", "family": "dipole layers between amorphous silica and largely crystalline hafnia", "design": {"dopant": "Sc", "codopant": "Tb", "share": 75}, "added_cations_1e14_per_cm2": {"Sc": 1.81, "Tb": 5.44}, "method": "Learned potentials made this structure. NEP89 quenched the two films, and PET-MAD relaxed them, and then, with every mass set to 25 u, melted the middle of the stack at 5000 K, held it at 3200 K for 4.5 ps, cooled it to 1400 K in 9 ps and then to 100 K, and relaxed it. r²SCAN in our DFT code at 500 eV (PAW, Γ point, dipole correction) then relaxed it for up to 12 steps, towards 0.12 eV/Å. Atoms tagged 0 stayed where the potentials put them, and those tagged 2 moved as one body. The undoped stacks' and crystalline oxides' values were calculated beforehand in our DFT code, with the same PAW files. A threshold shift is the vacuum step of a blank, which is the same stack with a layer of HfO₂, less this stack's. The learned potential is poor for open 4f shells, so it melted Y in place of Tb, and only the DFT relaxation tells the two apart. There Tb is trivalent, with its 4f electrons held in the core, so their levels are left out of the gap.", "check_against_measurements": "This method missed its check: for six elements, differences between mean shifts were 0.32 V off, where 0.25 was allowed and predicting no change gives 0.44. That supports a large change's direction, and not its size. The other quantities are unchecked. Measured with Sc alone, in other stacks: −0.05 V for a whole film of its oxide, with fixed charge taken out (Adachi et al., ECS Transactions 11(4), 157, 2007). No measured shift was compared for Tb.", "limits": "There is no silicon channel, gate metal or fixed charge, and the layer was put at the interface by hand. The potentials have no explicit long-range electrostatics. PET-MAD's energies favour large dipoles more than r²SCAN's do, so it probably exaggerates differences between layers. The slab's free faces can set its gap. The melt's height is fixed by an assumed volume for each oxide, which the added thickness mostly repeats.", "note": "This is one small glass. Its step scatters from glass to glass by 0.6 to 1.2 V, depending on the layer, so only the mean of many is a prediction. A state's shares are as our DFT code divides it among the atoms, and another division would give other shares.", "caution": "Some of these results are doubtful; see the notes after them.", "zero_of_the_shifts": "The blank only adds HfO₂ to HfO₂, which should shift nothing, yet its vacuum step lies 0.26 ± 0.05 V from that of the stack with no layer, for an unknown cause. So the zero of these shifts is unsure by about that much, and those from the blank were mostly more negative than the measured ones. This layer's mean shift is negative from the blank and positive from the stack with no layer, so the calculation doesn't show which way it moves a threshold.", "threshold_shift_of_all_cells_V": {"mean": -0.254, "standard_error": 0.078, "cells": 127, "mean_from_the_stack_with_no_layer": 0.014}, "r2SCAN": {"vacuum_step_hafnia_less_silica_eV": -1.972, "slab_gap_eV": 4.361, "highest_filled_state_shares": {"Si": 0.02, "O": 0.95, "Hf": 0.01, "Tb": 0.0, "Sc": 0.01}, "lowest_empty_state_shares": {"Si": 0.0, "O": 0.46, "Hf": 0.44, "Tb": 0.09, "Sc": 0.01}, "threshold_shift_V": 0.194, "largest_force_left_eV_per_angstrom": 0.034, "dopants": {"Sc": {"effective_coordination_number": 4.58, "oxygen_bond_angstrom": 2.074, "share_of_its_oxygens_on_Si": 0.82, "share_of_its_oxygens_on_Hf": 0.09}, "Tb": {"effective_coordination_number": 5.54, "oxygen_bond_angstrom": 2.277, "share_of_its_oxygens_on_Si": 0.41, "share_of_its_oxygens_on_Hf": 0.7}}, "Si_O_Si_bridges": 40, "oxygens_on_one_Si": 16, "O_O_bonds": 0}, "structure_from_the_learned_potentials": {"cell_angstrom": [10.5, 10.5, 29.0], "elements": "Si O O Si O O O O O O O O O O Si O O O O Si O Si O Si O O O Si O O Si O Si Si O O O O O Si O O Si Si Si Si Si O O O O O O Si Si O O O Si Si Si Si O O O O O O Si Si O O O O O Hf O O Hf Hf O O O Hf Hf O Hf O Hf O O Hf O O O O O O O O O O Hf Hf O Hf O Hf Hf Hf O O Hf O O O O O O O O Hf O O O O O O Hf O O Hf O Hf Hf O Hf O Hf Hf Hf O O O O O O O Tb O Sc O Sc Tb O O O Tb O Tb O Tb O Tb", "tags": "01100000110010110111111101010010011001101110101111100110110000110000011012222112121222122211122222122121112111112111221112112121122211112221212211111111111111111111", "positions_angstrom": [[5.218, 5.362, 7.916], [9.207, 2.432, 17.57], [9.577, 0.686, 11.004], [4.324, 3.213, 6.027], [1.137, 1.319, 5.842], [6.629, 0.207, 6.045], [0.399, 10.289, 7.997], [4.559, 6.758, 7.357], [1.415, 1.937, 10.178], [8.421, 2.337, 13.609], [2.836, 3.386, 5.385], [2.194, 7.564, 6.572], [8.224, 8.953, 11.878], [7.838, 1.337, 8.162], [0.495, 1.37, 11.387], [9.8, 6.425, 10.034], [4.456, 1.588, 6.155], [7.002, 0.217, 10.354], [3.273, 6.7, 10.451], [8.745, 0.019, 16.366], [5.174, 5.335, 9.501], [3.82, 8.235, 10.098], [3.075, 9.093, 11.324], [5.294, 2.846, 11.302], [0.028, 6.51, 5.424], [2.65, 8.998, 14.08], [10.154, 7.907, 7.578], [7.687, 4.719, 11.285], [5.563, 3.87, 5.151], [4.366, 4.037, 7.449], [9.606, 3.363, 13.177], [4.326, 9.26, 6.204], [7.028, 4.199, 5.852], [9.468, 5.144, 9.114], [5.134, 9.55, 13.91], [3.38, 8.829, 8.569], [7.637, 2.713, 6.061], [8.908, 9.207, 9.402], [0.61, 8.049, 12.407], [1.472, 2.885, 6.121], [2.52, 4.394, 9.622], [5.35, 8.322, 10.543], [8.436, 10.049, 10.692], [0.607, 7.782, 6.254], [1.43, 3.278, 9.231], [0.201, 0.11, 6.375], [4.072, 8.514, 14.702], [4.214, 4.101, 11.454], [9.997, 3.939, 14.668], [6.682, 3.556, 11.765], [0.941, 8.863, 10.002], [1.792, 2.91, 7.713], [9.182, 0.542, 6.064], [3.752, 5.15, 10.303], [6.394, 1.022, 9.076], [9.522, 5.233, 7.474], [5.605, 2.284, 9.766], [0.327, 2.549, 12.472], [10.381, 8.952, 8.81], [7.81, 1.194, 6.56], [5.103, 0.162, 6.597], [3.623, 8.076, 7.143], [10.478, 3.903, 9.427], [8.032, 4.574, 9.703], [5.194, 0.178, 8.204], [0.514, 9.245, 5.54], [6.644, 5.122, 7.148], [0.252, 3.848, 5.648], [9.777, 5.136, 5.886], [1.438, 9.062, 11.531], [1.375, 0.158, 12.112], [8.309, 4.967, 5.165], [9.171, 7.484, 18.143], [5.455, 8.446, 22.025], [5.456, 5.727, 21.84], [1.958, 6.982, 23.422], [1.957, 5.728, 21.84], [3.689, 1.861, 20.013], [8.979, 6.07, 19.741], [5.453, 1.726, 23.414], [7.242, 9.856, 20.136], [3.703, 0.433, 23.778], [3.675, 9.837, 20.076], [7.204, 9.564, 22.311], [0.205, 4.319, 22.328], [1.952, 3.201, 22.032], [3.718, 8.554, 18.428], [7.201, 2.873, 23.848], [8.952, 1.726, 23.416], [8.954, 3.204, 22.035], [2.046, 7.416, 18.195], [3.605, 3.31, 18.6], [9.042, 10.173, 17.976], [7.204, 8.128, 23.844], [1.948, 0.478, 21.827], [8.959, 5.732, 21.846], [8.951, 0.479, 21.827], [1.957, 8.448, 22.024], [0.264, 4.583, 20.223], [0.202, 2.873, 23.849], [5.453, 0.475, 21.826], [0.094, 1.885, 19.871], [3.704, 4.316, 22.32], [0.237, 3.437, 18.538], [1.975, 4.647, 18.209], [5.447, 5.978, 19.728], [3.706, 8.13, 23.843], [2.001, 6.009, 19.749], [0.354, 8.52, 18.453], [8.589, 2.753, 15.554], [0.21, 9.851, 20.086], [3.7, 4.571, 20.202], [5.455, 6.98, 23.423], [7.04, 3.886, 16.024], [7.165, 7.07, 19.817], [5.432, 9.952, 18.108], [7.201, 0.432, 23.783], [3.708, 5.685, 23.795], [4.758, 7.059, 14.527], [9.145, 4.792, 18.248], [8.095, 9.108, 15.883], [3.706, 9.564, 22.307], [8.882, 7.031, 13.899], [10.012, 0.67, 15.622], [7.206, 5.685, 23.801], [5.1, 2.033, 17.872], [8.956, 8.451, 22.033], [1.935, 2.164, 18.138], [8.889, 0.713, 19.752], [5.455, 3.2, 22.029], [0.213, 5.686, 23.804], [1.951, 1.726, 23.415], [7.146, 4.612, 20.164], [5.452, 0.728, 19.686], [9.122, 7.392, 15.741], [9.102, 4.542, 12.162], [0.206, 9.566, 22.309], [0.2, 0.431, 23.784], [8.958, 6.983, 23.429], [1.912, 0.752, 19.674], [7.204, 4.318, 22.326], [0.282, 7.117, 19.995], [3.702, 2.874, 23.844], [0.21, 8.129, 23.842], [7.438, 1.012, 16.153], [3.757, 7.134, 19.996], [5.236, 7.247, 17.945], [7.283, 6.229, 11.704], [5.685, 5.766, 16.159], [5.199, 4.668, 18.091], [3.608, 0.301, 13.076], [7.426, 6.706, 16.502], [9.424, 7.084, 11.955], [7.164, 8.446, 18.169], [4.717, 1.647, 12.209], [7.213, 1.819, 19.654], [1.962, 9.988, 18.027], [5.18, 0.588, 16.154], [3.914, 9.027, 16.267], [7.21, 3.489, 18.266], [0.292, 8.457, 16.32], [6.306, 8.015, 12.388], [3.352, 0.978, 14.952], [1.6, 10.168, 15.709]]}, "structure_after_r2SCAN": {"cell_angstrom": [10.5, 10.5, 29.0], "elements": "Si O O Si O O O O O O O O O O Si O O O O Si O Si O Si O O O Si O O Si O Si Si O O O O O Si O O Si Si Si Si Si O O O O O O Si Si O O O Si Si Si Si O O O O O O Si Si O O O O O Hf O O Hf Hf O O O Hf Hf O Hf O Hf O O Hf O O O O O O O O O O Hf Hf O Hf O Hf Hf Hf O O Hf O O O O O O O O Hf O O O O O O Hf O O Hf O Hf Hf O Hf O Hf Hf Hf O O O O O O O Tb O Sc O Sc Tb O O O Tb O Tb O Tb O Tb", "tags": "01100000110010110111111101010010011001101110101111100110110000110000011012222112121222122211122222122121112111112111221112112121122211112221212211111111111111111111", "positions_angstrom": [[5.218, 5.362, 7.916], [9.043, 2.186, 17.255], [9.605, 0.724, 10.909], [4.324, 3.213, 6.027], [1.137, 1.319, 5.842], [6.629, 0.207, 6.045], [0.399, 10.289, 7.997], [4.559, 6.758, 7.357], [1.501, 1.924, 10.154], [8.434, 2.205, 13.277], [2.836, 3.386, 5.385], [2.194, 7.564, 6.572], [8.275, 8.996, 11.85], [7.838, 1.337, 8.162], [0.52, 1.38, 11.325], [9.825, 6.36, 9.962], [4.456, 1.588, 6.155], [7.007, 0.253, 10.353], [3.274, 6.733, 10.481], [8.601, -0.263, 15.993], [5.141, 5.338, 9.501], [3.836, 8.252, 10.078], [3.061, 9.164, 11.234], [5.264, 2.867, 11.241], [0.028, 6.51, 5.424], [2.588, 8.884, 13.755], [10.154, 7.907, 7.578], [7.652, 4.72, 11.192], [5.563, 3.87, 5.151], [4.366, 4.037, 7.449], [9.583, 3.326, 13.019], [4.326, 9.26, 6.204], [7.028, 4.199, 5.852], [9.46, 5.067, 9.083], [5.058, 9.54, 13.772], [3.38, 8.829, 8.569], [7.637, 2.713, 6.061], [8.899, 9.208, 9.383], [0.581, 8.019, 12.376], [1.472, 2.885, 6.121], [2.443, 4.471, 9.607], [5.357, 8.359, 10.525], [8.448, 10.089, 10.659], [0.607, 7.782, 6.254], [1.431, 3.275, 9.222], [0.201, 0.11, 6.375], [3.987, 8.414, 14.411], [4.145, 4.088, 11.418], [9.842, 3.821, 14.565], [6.619, 3.613, 11.735], [0.917, 8.835, 10.012], [1.792, 2.91, 7.713], [9.182, 0.542, 6.064], [3.71, 5.173, 10.29], [6.393, 1.032, 9.061], [9.522, 5.233, 7.474], [5.597, 2.309, 9.718], [0.386, 2.594, 12.38], [10.381, 8.952, 8.81], [7.81, 1.194, 6.56], [5.103, 0.162, 6.597], [3.623, 8.076, 7.143], [10.438, 3.804, 9.41], [8.002, 4.526, 9.621], [5.194, 0.178, 8.204], [0.514, 9.245, 5.54], [6.644, 5.122, 7.148], [0.252, 3.848, 5.648], [9.777, 5.136, 5.886], [1.438, 9.038, 11.534], [1.338, 0.147, 12.097], [8.309, 4.967, 5.165], [9.033, 7.266, 17.811], [5.312, 8.246, 21.656], [5.313, 5.527, 21.472], [1.815, 6.781, 23.054], [1.814, 5.528, 21.472], [3.539, 1.666, 19.668], [8.832, 5.857, 19.376], [5.31, 1.526, 23.045], [7.106, 9.649, 19.768], [3.56, 0.233, 23.41], [3.527, 9.639, 19.728], [7.061, 9.364, 21.942], [0.062, 4.118, 21.96], [1.809, 3.001, 21.663], [3.569, 8.349, 18.086], [7.059, 2.673, 23.48], [8.809, 1.526, 23.048], [8.812, 3.004, 21.667], [1.903, 7.204, 17.846], [3.463, 3.104, 18.25], [8.897, 9.942, 17.611], [7.061, 7.928, 23.476], [1.805, 0.277, 21.459], [8.816, 5.532, 21.478], [8.809, 0.279, 21.459], [1.814, 8.248, 21.656], [0.121, 4.37, 19.853], [0.06, 2.672, 23.481], [5.31, 0.275, 21.458], [-0.046, 1.68, 19.51], [3.562, 4.116, 21.952], [0.094, 3.223, 18.173], [1.828, 4.438, 17.851], [5.299, 5.782, 19.353], [3.564, 7.929, 23.475], [1.856, 5.801, 19.382], [0.215, 8.313, 18.117], [8.426, 2.489, 15.238], [0.062, 9.648, 19.736], [3.559, 4.368, 19.837], [5.313, 6.78, 23.055], [6.834, 3.583, 15.646], [7.017, 6.862, 19.452], [5.275, 9.76, 17.772], [7.059, 0.231, 23.415], [3.565, 5.484, 23.427], [4.745, 7.007, 14.174], [9.013, 4.584, 17.876], [7.966, 8.81, 15.553], [3.563, 9.364, 21.938], [8.771, 6.85, 13.66], [9.848, 0.43, 15.262], [7.063, 5.484, 23.432], [5.008, 1.853, 17.588], [8.813, 8.25, 21.664], [1.801, 1.949, 17.777], [8.75, 0.506, 19.374], [5.312, 3.0, 21.66], [0.07, 5.485, 23.435], [1.809, 1.526, 23.047], [7.002, 4.417, 19.803], [5.32, 0.534, 19.34], [9.027, 7.083, 15.504], [9.076, 4.519, 12.04], [0.064, 9.366, 21.94], [0.057, 0.231, 23.415], [8.815, 6.783, 23.06], [1.768, 0.551, 19.318], [7.062, 4.118, 21.957], [0.14, 6.905, 19.647], [3.56, 2.674, 23.476], [0.067, 7.929, 23.474], [7.303, 0.734, 15.784], [3.616, 6.932, 19.647], [5.076, 7.044, 17.575], [7.267, 6.242, 11.539], [5.536, 5.508, 15.745], [5.043, 4.473, 17.719], [3.544, 0.286, 12.854], [7.291, 6.4, 16.21], [9.421, 7.093, 11.787], [7.004, 8.237, 17.792], [4.726, 1.658, 12.152], [7.083, 1.615, 19.33], [1.805, 9.782, 17.686], [5.043, 0.421, 15.838], [3.73, 8.849, 15.971], [7.05, 3.274, 17.92], [0.154, 8.241, 16.003], [6.361, 8.015, 12.36], [3.187, 0.882, 14.722], [1.451, 9.997, 15.376]]}, "notes_on_the_results": {"known_limit": "Where our DFT code holds a lanthanide's 4f shell in the core, it uses pslibrary's PAW files with an added f projector. That projector was set by agreement with VASP, so a repeat in VASP isn't wholly independent. "}, "run_times": ["melt and quench of 2 cells with the learned potential PET-MAD, 64 runs (164 atoms): 1,965 to 4,419 s each on 4 vCPUs (AMD EPYC, Intel Xeon).", "r²SCAN relaxation in our DFT code, 128 runs (164 atoms): 109 to 863 s each on 16 vCPUs (AMD EPYC, Intel Xeon).", "HSE06 single point in our DFT code, 4 runs (164 atoms): 542 to 845 s each on 16 vCPUs (AMD EPYC, Intel Xeon)."]}